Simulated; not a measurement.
{"formula": "Ta5Cr4Fe", "space_group": "P4/mmm", "property": "magnetic moments under pressure", "method": {"name": "r²SCAN, from cells of slightly less and more volume with the shape and atoms relaxed, at 0 K", "program": "dft", "known_error": "In our tests of r²SCAN on three strongly magnetic metals, the net moment's fall with pressure was within 12% of the measured one in two of them, but three times too small in YFe₂, and in 29 crystals whose d ln m/d ln V was 1 or more, another meta-GGA found no magnetic order in half, and typically differed by a factor of two in the rest."}, "notes": ["The values leave out spin–orbit coupling.", "The remaining notes are on the crystal's structure and ground state.", "r²SCAN puts the magnetic metals Cr, Fe and Co too low in energy beside many of their compounds, so one that has been made can seem unstable, most of all where that element is among its competing phases.", "r²SCAN can give a metal moments that are too large, or that the real one lacks, and can choose the wrong order."], "caution": "The crystal's structure or ground state is in some doubt; see the notes after the results.", "structure": {"cell": {"a": 3.081, "c": 15.47}, "sites": [["Ta", "1a", 0, 0, 0], ["Ta", "2g", 0, 0, 0.2022], ["Ta", "2g", 0, 0, 0.4015], ["Cr", "2h", 0.5, 0.5, 0.1013], ["Cr", "2h", 0.5, 0.5, 0.3021], ["Fe", "1d", 0.5, 0.5, 0.5]], "relaxed_in": "r²SCAN", "starting_structure": "a calculated one from the Alexandria database"}, "values": {"log_moment_slope_with_log_volume": 3.66, "hydrostatic_bulk_modulus_GPa": 211}, "ground_state": {"method": "r²SCAN", "program": "dft", "energy_above_hull_meV_per_atom": 66, "magnetic_order": "antiferromagnetic", "kind_of_order_is_decided_in_this_method": false}, "notes_on_the_results": {"notes": ["With 2% less and more volume (steps of 0.02 in ln V), and the shape and atoms relaxed, in the same magnetic order, the pressure changes by +4.40 and −4.04 GPa, which is a bulk modulus of 211 GPa. Each 1% of volume changes a by 0.31% and c by 0.37%.", "The integral of the spin density's size, which is 0.65 μB per atom, changes by −7.25% when squeezed and by +7.40% when stretched, so d ln m/d ln V is 3.66.", "The remaining notes are on the crystal's structure and ground state.", "The magnetic order is undecided, since the lowest states are too close to rank with confidence."]}, "run_times": {"this_property": ["r²SCAN relaxation in a fixed cell, 5 runs (20 atoms, 288 k-points, spin-polarised): from 43 s (2 steps) to 2.0 min (3 steps) on 16 vCPUs, summing to 7.5 min."]}}